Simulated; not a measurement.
{"formula": "RbCa2Nb3O10", "space_group": "P4/mmm", "property": "band gap", "method": {"name": "HSE06, without phonons or spin–orbit coupling, but for the values that name the coupling", "program": "dft", "known_error": "In our tests on 25 oxides of early transition metals to which it gave 2 to 4 eV, HSE06 missed the measured gap, mostly an edge of absorption, by 0.4 eV on average, and was usually too wide."}, "notes": ["The remaining notes are on the crystal's structure and ground state.", "A real form can lie above another if it is made at high pressure or temperature. DFT can also misrank two forms, as r²SCAN puts rutile above anatase, and hcp Co above bcc."], "caution": "The crystal's structure or ground state is in some doubt; see the notes after the results.", "values": {"band_gap_eV": 3.02, "gap_type": "indirect", "valence_top_at": "A", "conduction_bottom_at": "Γ", "least_direct_gap_eV": 3.53, "least_direct_gap_at": "Γ", "band_gap_with_spin_orbit_eV": 3.01}, "structure": {"cell": {"a": 3.907, "c": 15.058}, "sites": [["Rb", "1a", 0, 0, 0], ["Ca", "2g", 0, 0, 0.3506], ["Nb", "1d", 0.5, 0.5, 0.5], ["Nb", "2h", 0.5, 0.5, 0.2179], ["O", "2e", 0, 0.5, 0.5], ["O", "2h", 0.5, 0.5, 0.1005], ["O", "2h", 0.5, 0.5, 0.3708], ["O", "4i", 0, 0.5, 0.2464]], "relaxed_in": "r²SCAN", "starting_structure": "a calculated one from the Materials Project"}, "ground_state": {"method": "r²SCAN", "program": "dft", "energy_above_hull_meV_per_atom": 46, "band_gap_eV": 2.09, "magnetic_order": "none"}, "notes_on_the_results": {"notes": ["The gap with spin–orbit coupling is HSE06's, less the 0.01 eV that the coupling takes from the gap in r²SCAN on this structure.", "The remaining notes are on the crystal's structure and ground state.", "The crystal lies 46 meV per atom above another structure of this formula, one from OQMD in space group Pc."]}, "run_times": {"this_property": ["HSE06 single point with band energies (16 atoms, 36 k-points, bands at 4 k-points): 23 s on 16 vCPUs (AMD EPYC).", "r²SCAN+SOC single point with band energies (16 atoms, 36 k-points, with a search for the band edges over many further k-points): 19 s on 16 vCPUs (AMD EPYC).", "Together these used 11 vCPU-minutes.", "Of these, the runs added for a study of the band edges with spin–orbit coupling (methods run: r²SCAN+SOC) used 5.1 vCPU-minutes.", "A calculation may also rest on runs that weren't added for it."]}}